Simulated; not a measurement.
{"formula": "Fr2NaIrF6", "space_group": "Fm-3m", "property": "Mössbauer parameters", "of": {"nucleus": "193Ir"}, "method": {"name": "r²SCAN", "program": "dft", "known_error": "In our tests its isomer shifts missed 7 measured ones by 0.12 mm/s on average, of a range of 2.5, but none was in an alloy."}, "notes": ["The parameters are for atoms at rest. They are calculated with harder PAW data than usual. Velocities are for the γ ray of 73 keV.", "The isomer shift is against Ir metal, from the density at the nucleus by a straight line that is fitted to the measured shifts of 7 sites. So few sites make the known error itself unsure, and five of them are complex ions, which we calculated in salts of our own choice.", "The values leave out spin–orbit coupling.", "The remaining notes are on the crystal's structure and ground state.", "Nearly all the compounds of Fr from which the hull is built are copies of like elements' compounds, so a missing competing phase is likelier than usual.", "In our tests on compounds of Rh, Ir, Pd, Pt or Au with oxygen or a halogen, the gap in r²SCAN was typically 30 to 50% narrower than HSE06's, which may itself be too wide.", "With spin–orbit coupling a gap in r²SCAN is usually too narrow, so it needn't be nearer the real one than the gap without."], "structure": {"cell": {"a": 8.887}, "sites": [["Fr", "8c", 0.25, 0.25, 0.25], ["Na", "4a", 0, 0, 0], ["Ir", "4b", 0.5, 0.5, 0.5], ["F", "24e", 0.271, 0, 0]], "relaxed_in": "r²SCAN", "starting_structure": "a guess, made by putting other elements into another crystal's structure, with its cell estimated from like compounds, by learned potentials and a fit to DFT's volumes"}, "values": {"sites": {"Ir": {"isomer_shift_mm_per_s": -3.13, "quadrupole_splitting_mm_per_s": 0}}}, "ground_state": {"method": "r²SCAN", "program": "dft", "energy_above_hull_meV_per_atom": 2, "magnetic_order": "none"}, "notes_on_the_results": {"notes": ["By Löwdin's projections, Ir's d orbitals hold 7.16 electrons. These counts move charge from anions to cations, so they compare only between sites with like neighbours, and to about 0.03 electron."]}, "run_times": {"this_property": ["r²SCAN single point with electric field gradients (10 atoms, 6×6×6 k-mesh, 800 eV cutoff): 19 s on 4 vCPUs (Intel Xeon).", "r²SCAN single point (10 atoms, 6×6×6 k-mesh): 11 s on 4 vCPUs (Intel Xeon).", "Together these used 2.0 vCPU-minutes."]}}